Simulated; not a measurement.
{"formula": "Ca5Sn2P6", "space_group": "Pbam", "property": "refractive index and optical absorption", "method": {"name": "r²SCAN by independent particles, moved to HSE06's gap, without excitons, local fields, phonons or spin–orbit coupling", "program": "dft", "known_error": "In our tests on 54 crystals with direct gaps over 1.2 eV, it missed the refractive index measured below the gap by 3% on average, while Abbe numbers were about a quarter too high, and absorption near the edge was often only half the measured."}, "notes": ["The onsets share the error of HSE06's gap. In our tests on 150 semiconductors to which it gave 1 to 4 eV, HSE06 missed the measured gap by 0.3 eV on average, and was up to about 1 eV too narrow in ionic ones."], "caution": "Some of these results are doubtful; see the notes after them.", "values": {"refractive_index_at_long_wavelengths": 3.03, "electronic_permittivity": 9.17, "refractive_index_at_589_nm": 3.6, "refractive_index_at_589_nm_by_polarisation": {"along a": 3.54, "along b": 3.75, "along c": 3.52}, "birefringence_at_long_wavelengths": 0.158, "birefringence_at_589_nm": 0.228, "abbe_number": null, "onset_of_direct_absorption_at_1_per_μm_eV": 1.46, "onset_above_band_gap_eV": 0.27, "onset_of_direct_absorption_at_10_per_μm_eV": 2.29, "direct_absorption_at_589_nm_per_μm": 5.6, "efficiency_of_an_ideal_solar_cell_0.5_μm_thick_by_direct_absorption_percent": 25.1}, "structure": {"cell": {"a": 11.554, "b": 13.368, "c": 4.018}, "sites": [["Ca", "2a", 0, 0, 0], ["Ca", "4g", 0.1196, 0.2385, 0], ["Ca", "4g", 0.125, 0.57, 0], ["Sn", "4h", 0.2162, 0.8946, 0.5], ["P", "4g", 0.1305, 0.803, 0], ["P", "4h", 0.0694, 0.3871, 0.5], ["P", "4h", 0.1699, 0.0786, 0.5]], "relaxed_in": "r²SCAN", "starting_structure": "a calculated one from the Open Quantum Materials Database"}, "ground_state": {"method": "r²SCAN", "program": "dft", "energy_above_hull_meV_per_atom": 2, "magnetic_order": "none"}, "notes_on_the_results": {"notes": ["Every transition is moved up by 0.35 eV, which makes the least direct gap 1.28 eV, as in HSE06. The band gap in HSE06 is 1.19 eV, and without phonons nothing is absorbed between the two.", "The transition across r²SCAN's least direct gap, at Γ, is allowed: its Kane energy 2|p|²/m is 1.20 eV, as a mean over polarisations (0.00 along a, 3.5 along b and 0.10 along c). That is summed over the 3 transitions within about 0.03 eV of the lowest.", "Some polarisation reaches 1 per μm at 1.34 eV, and at 1.76 eV all of them do, a spread of 0.43 eV. By axis, it is first reached at 1.55 eV along a, 1.34 eV along b and 1.76 eV along c.", "Up to 8 eV, the mean ε₂, smoothed by 0.1 eV, has a peak of 15 at 4.2 eV.", "Light of 589 nm lies above the direct gap, so the index there is the real part of a complex one, which we haven't tested and which can change fast with the wavelength. The mean index rises by 0.2215 from 656 to 486 nm, for an Abbe number of 11.8, which doesn't count, since the crystal absorbs at or near those wavelengths.", "Sunlight (AM1.5G) offers 40.6 mA/cm² above the band gap of 1.19 eV, of which a film 500 nm thick on a mirror, with no reflection at its front, absorbs 30.8 by direct transitions. With only the radiative loss of a perfect absorber with that gap, a film's efficiency would be 25.1%.", "The remaining notes are on the crystal's structure and ground state.", "At its size, the gap in r²SCAN is typically 20 to 40% too narrow, by our tests, and can be under half the real one."]}, "run_times": {"this_property": ["HSE06 single point with band energies (26 atoms, 24 k-points, bands at 7 k-points): 32 s on 32 vCPUs (AMD EPYC).", "r²SCAN single point with independent-particle optics (26 atoms, 81 k-points, 272 bands, k·p interpolation between the k-points): 68 s on 16 vCPUs (AMD EPYC).", "r²SCAN single point with independent-particle optics (26 atoms, 81 k-points, 1 k-point for the optics, 88 empty bands): 27 s on 16 vCPUs (AMD EPYC).", "Together these used 42 vCPU-minutes."]}}